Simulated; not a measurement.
{"formula": "NaI", "space_group": "Fm-3m", "property": "the cohesive energy", "method": {"name": "diffusion Monte Carlo on cohesion, starting from the crystal as relaxed in r²SCAN+rVV10", "program": "QMCPACK 4.4.0; Quantum ESPRESSO 7.5", "as_run": ["QMCPACK calculated the energy by diffusion Monte Carlo, with the nodes of LDA's orbitals, for the structure that r²SCAN+rVV10 relaxed, and moved no atom."], "by_quantity": ["cohesive energy: diffusion Monte Carlo"], "in_general": "Fixed-node diffusion Monte Carlo on LDA's orbitals with ccECP pseudopotentials, extrapolated from two supercells and two time steps, without vibrations or spin–orbit coupling. In our tests this set-up missed twelve simple crystals' measurements without zero-point energy (Goldzak et al., 2022) by 0.05 eV per atom on average and 0.12 at most. r²SCAN's average was 0.06. This set-up missed some compounds of Ti or later groups' metals by up to 0.8. Quantum ESPRESSO gives the crystal's orbitals and size corrections, and QMCPACK its energy. The free atoms are QMCPACK's on PySCF's orbitals, or PySCF's alone for H, Li, Be, Na and Mg. Our own scripts extrapolate the energies.", "caveats": ["Spin–orbit coupling, which is left out, lowers the free atoms by about 0.16 eV per atom, by measured or calculated levels, so the cohesive energy of NaI is too high by up to about that much, here and in a functional alike.", "The error is that of the walks' statistics and of the extrapolation from two supercells to an endless crystal, with an allowance for the fixed nodes and the pseudopotentials. That allowance, 0.06 eV per atom, mostly cancels between two forms of one formula. But a run scatters by about 0.02, or about its statistical error where that is larger, and such scatter doesn't cancel."]}, "notes": ["QMCPACK calculated the energy by diffusion Monte Carlo, with the nodes of LDA's orbitals, for the structure that r²SCAN+rVV10 relaxed, and moved no atom.", "The error is that of the walks' statistics and of the extrapolation from two supercells to an endless crystal, with an allowance for the fixed nodes and the pseudopotentials. That allowance, 0.06 eV per atom, mostly cancels between two forms of one formula. But a run scatters by about 0.02, or about its statistical error where that is larger, and such scatter doesn't cancel. The statistical error is a chosen aim, which longer walks would lower."], "structure": {"cell": {"a": 6.397}, "sites": [["Na", "4a", 0, 0, 0], ["I", "4b", 0.5, 0.5, 0.5]], "relaxed_in": "r²SCAN+rVV10", "starting_structure": "a measured one from the Crystallography Open Database"}, "values": {"cohesive_energy_by_diffusion_Monte_Carlo_in_eV_per_atom": 2.76, "correction_by_diffusion_Monte_Carlo_to_the_cohesive_energy_in_eV_per_atom": -0.01}, "notes_on_the_results": {"notes": ["Cohesive energy by diffusion Monte Carlo: 2.76 ± 0.07 eV per atom, from free atoms with the same pseudopotentials, without zero-point motion.", "r²SCAN+rVV10 itself gives 2.77 eV per atom, so the correction by diffusion Monte Carlo is −0.01 ± 0.07.", "The walks were in supercells of 16 and 60 atoms at a time step of 0.025 Ha⁻¹, and in the smaller at 0.05 too. Their cohesive energies were first corrected in LDA, by +0.003 and −0.005 eV per atom for their k-points, and by −0.253 and −0.068 for their size, after Kwee, Zhang and Krakauer (2008). The extrapolation to an endless crystal then changes the larger's by −0.001, and that to no time step by +0.012. The walks' statistics alone give an error of 0.010. Spin–orbit coupling, which is left out, lowers the free atoms by about 0.16 eV per atom, by measured or calculated levels, so the cohesive energy of NaI is too high by up to about that much, here and in a functional alike."], "on_the_method": {"uncertainty_of_the_calculation": {"cohesive energy": "0.07 eV per atom"}}}, "run_times": {"this_calculation": ["Quantum ESPRESSO, LDA ground states without and with the KZK finite-size correction (2 atoms, 6×6×6 k-mesh, 110 Ry cutoff): 7 s on 16 vCPUs (AMD EPYC)."]}}